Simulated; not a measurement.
{"formula": "Ca3CoGa3", "space_group": "C2/m", "property": "Bader charges", "method": {"name": "r²SCAN, with Bader's analysis of the density", "program": "our DFT code", "known_error": "In our tests on over 100 crystals, our DFT code's and VASP's mean charges of an element differed by 0.01 e in the median, and by about 0.3 e at most, in perchlorates, where our DFT code's match a calculation with all the electrons."}, "notes": ["Sites are numbered by element in the order of the structure's list, and are given only where an element's atoms differ by 0.05 e or more.", "A Bader charge is not an oxidation state: in a salt it's usually smaller, and in an alloy it also counts how the atoms share the space.", "Our own script averages the atoms' charges, and gives any maximum of the density on a bond between two like atoms of a non-metal or metalloid to those atoms.", "Electrons between the atoms, as in an electride, count as an atom's unless the density has a maximum there.", "The remaining notes are on the crystal's structure and ground state.", "r²SCAN puts the magnetic metals Cr, Fe and Co too low in energy beside many of their compounds, so one that has been made can seem unstable, most of all where that element is among its competing phases.", "r²SCAN can give a metal moments that are too large, or that the real one lacks, and can choose the wrong order."], "caution": "The crystal's structure or ground state is in some doubt; see the notes after the results.", "structure": {"cell": {"a": 10.84, "b": 4.411, "c": 14.612, "beta": 111.88}, "sites": [["Ca", "4i", 0.0275, 0, 0.3866], ["Ca", "4i", 0.1017, 0, 0.9229], ["Ca", "4i", 0.2573, 0, 0.2309], ["Co", "4i", 0.2614, 0, 0.5898], ["Ga", "4i", 0.3419, 0, 0.453], ["Ga", "4i", 0.394, 0, 0.9204], ["Ga", "4i", 0.4324, 0, 0.7546]], "relaxed_in": "r²SCAN", "starting_structure": "a calculated one from the Alexandria database"}, "values": {"mean_charges_e": {"Ca": 1.33, "Co": -0.62, "Ga": -1.13}, "charges_of_unlike_sites_e": {"Ga1": -0.66, "Ga2": -1.41, "Ga3": -1.31}, "mean_basin_volumes_Å3": {"Ca": 15.6, "Co": 20.3, "Ga": 31.7}}, "ground_state": {"method": "r²SCAN", "program": "our DFT code", "energy_above_hull_meV_per_atom": 72, "magnetic_order": "antiferromagnetic"}, "notes_on_the_results": {"notes": ["The remaining notes are on the crystal's structure and ground state.", "In its magnetic order, a distortion shifts atoms by up to 0.02 Å, which is averaged out in the structure that is given."]}, "run_times": {"this_property": ["Our DFT code, r²SCAN single point with Bader charges (28 atoms, 162 k-points, spin-polarised): 8.6 min on 16 vCPUs (AMD EPYC)."]}}